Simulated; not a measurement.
{"formula": "Cu4Zn3", "space_group": "R-3", "property": "Bader charges", "method": {"name": "r²SCAN, with Bader's analysis of the density", "program": "our DFT code", "known_error": "In our tests on over 100 crystals, our DFT code's and VASP's mean charges of an element differed by 0.01 e in the median, and by about 0.3 e at most, in perchlorates, where our DFT code's match a calculation with all the electrons."}, "notes": ["Sites are numbered by element in the order of the structure's list, and are given only where an element's atoms differ by 0.05 e or more.", "A Bader charge is not an oxidation state: in a salt it's usually smaller, and in an alloy it also counts how the atoms share the space.", "Our own script averages the atoms' charges, and gives any maximum of the density on a bond between two like atoms of a non-metal or metalloid to those atoms.", "Electrons between the atoms, as in an electride, count as an atom's unless the density has a maximum there."], "values": {"mean_charges_e": {"Cu": -0.14, "Zn": 0.18}, "charges_of_unlike_sites_e": {"Cu1": -0.05, "Cu2": -0.13, "Cu3": -0.15}, "mean_basin_volumes_Å3": {"Cu": 12.4, "Zn": 12.1}}, "structure": {"cell": {"a": 10.878, "c": 5.038}, "sites": [["Cu", "3a", 0, 0, 0], ["Cu", "3b", 0, 0, 0.5], ["Cu", "18f", 0.047, 0.2373, 0.1651], ["Zn", "18f", 0.0468, 0.2364, 0.6678]], "relaxed_in": "r²SCAN", "starting_structure": "a calculated one from the Alexandria database"}, "ground_state": {"method": "r²SCAN", "program": "our DFT code", "energy_above_hull_meV_per_atom": 9, "magnetic_order": "none"}, "run_times": {"this_property": ["Our DFT code, r²SCAN single point with Bader charges (14 atoms, 640 k-points): 26 s on 16 vCPUs (Intel Xeon)."]}}